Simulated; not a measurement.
{"formula": "Rb3PbF7", "space_group": "Cm", "property": "spin–orbit splittings at the band edges", "method": {"name": "r²SCAN with spin–orbit coupling", "program": "dft", "known_error": "In our tests on 11 semiconductors with no atom heavier than tellurium, r²SCAN's split-off energies were typically 5% under the measured ones (in Carrier and Wei, arXiv:cond-mat/0403409), while its gaps are usually too narrow, and its spin splittings have had only one test against measurement (Sakano et al., arXiv:1205.3005)."}, "notes": ["The bands, and so the gap, were made self-consistent with spin–orbit coupling, with no atom moved.", "Coordinates of k are in the reciprocal axes of the conventional cell.", "The remaining notes are on the crystal's structure and ground state.", "The gap of a halide in r²SCAN is typically 25 to 35% too narrow, by our tests."], "values": {"r²SCAN_gap_without_the_coupling_eV": 3.53, "r²SCAN_gap_with_the_coupling_eV": 3.56, "valence_top_at": "zone-boundary point k = (0, 1, 0)", "conduction_bottom_at": "Γ", "valence_spin_splitting_meV": 0, "valence_spin_splitting_coefficient_α_eV_Å": "under 0.05", "conduction_spin_splitting_meV": 0, "conduction_spin_splitting_coefficient_α_eV_Å": "under 0.05"}, "structure": {"cell": {"a": 9.235, "b": 8.693, "c": 6.968, "beta": 128.7}, "sites": [["Rb", "2a", 0, 0, 0], ["Rb", "4b", 0.0085, 0.2655, 0.5662], ["Pb", "2a", 0.5482, 0, 0.1146], ["F", "2a", 0.3752, 0, 0.2162], ["F", "2a", 0.7024, 0, 0.9857], ["F", "2a", 0.8165, 0, 0.4863], ["F", "4b", 0.1134, 0.27, 0.2582], ["F", "4b", 0.3647, 0.1511, 0.8127]], "relaxed_in": "r²SCAN", "starting_structure": "a calculated one from the Alexandria database"}, "ground_state": {"method": "r²SCAN", "program": "dft", "energy_above_hull_meV_per_atom": 15, "magnetic_order": "none"}, "notes_on_the_results": {"notes": ["Without the coupling, neither edge is a threefold level that lies clear of the other bands, so no split-off energy is given.", "Spins at the valence edge: the band's two branches lie within 1 meV of each other. Near the zone-boundary point k = (0, 1, 0) they have no splitting that is linear in k, or one with a coefficient under 0.05 eV Å.", "Spins at the conduction edge: the band's two branches lie within 1 meV of each other. Near Γ they have no splitting that is linear in k, or one with a coefficient under 0.05 eV Å. The fit gives about 0.010, which is too small to be resolved here."]}, "run_times": {"this_property": ["r²SCAN+SOC single point with band energies (11 atoms, 48 k-points, with a search for the band edges over many further k-points): 37 s on 16 vCPUs (Intel Xeon)."]}}